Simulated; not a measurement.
{"material": "amorphous Fe₃₆Co₃₂Ta₂₀W₁₂", "nominal_atomic_percent": {"Co": 32.0, "Fe": 36.0, "Ta": 20.0, "W": 12.0}, "how_its_cells_were_made": "The learned potential PET-OMat-S 1.0 cooled 4 melts of about 100 atoms (starting temperature 2000 to 2300 K) at 16 to 18 K/ps, with its pressure corrected to DFT's, to 45% of their starting temperature, and then to 300 K in a few ps. VASP, in r²SCAN at one k-point, with collinear spin from a ferromagnetic start, then relaxed each glass's atoms and volume at 0 K. So fast a quench leaves more disorder than a real glass has, and the composition may really crystallise or unmix.", "cell": "Number 3 of 4. One cell's values scatter about the glass's.", "atoms_in_the_cell": {"Co": 32, "Fe": 36, "Ta": 20, "W": 12}, "structure": {"method": "A learned potential's quench, relaxed in r²SCAN by VASP.", "cubic_cell_side_angstrom": 10.985, "positions_angstrom": {"Co": [[6.22, 6.22, 7.82], [3.93, 7.4, 2.49], [3.56, 3.64, 2.49], [3.92, 9.22, 0.7], [2.07, 1.3, 5.16], [9.49, 0.29, 6.93], [0.32, 2.73, 9.96], [0.8, 6.76, 10.65], [8.79, 10.8, 0.34], [7.95, 3.5, 2.15], [7.52, 10.18, 2.49], [2.54, 0.22, 7.49], [10.88, 7.9, 8.37], [4.34, 9.62, 7.49], [2.64, 9.5, 3.8], [6.74, 9.47, 4.75], [7.76, 5.85, 0.58], [8.12, 5.81, 2.93], [9.13, 2.22, 0.18], [9.43, 7.06, 10.11], [4.17, 7.36, 7.4], [0.33, 10.12, 7.98], [9.07, 1.3, 2.6], [6.18, 10.17, 8.75], [1.93, 6.62, 8.44], [5.72, 7.67, 0.7], [5.03, 1.07, 7.79], [4.28, 2.77, 4.43], [8.57, 8.26, 3.63], [8.73, 6.75, 7.51], [1.57, 4.21, 7.75], [10.94, 0.7, 0.69]], "Fe": [[2.89, 5.88, 6.16], [6.35, 7.67, 2.96], [10.77, 2.68, 1.86], [7.15, 1.3, 1.06], [8.05, 5.22, 9.18], [10.03, 9.83, 2.2], [0.5, 10.66, 5.57], [7.6, 4.61, 6.41], [9.11, 3.11, 8.88], [5.79, 5.68, 10.13], [1.96, 6.82, 4.05], [6.14, 2.39, 5.93], [6.6, 8.47, 7.11], [5.15, 4.85, 6.09], [7.15, 7.6, 9.57], [8.36, 2.95, 4.44], [10.05, 0.72, 9.36], [10.62, 1.94, 4.76], [9.07, 10.79, 4.42], [4.47, 0.78, 0.94], [1.75, 4.58, 10.21], [7.67, 1.11, 9.26], [9.26, 6.31, 4.97], [6.3, 4.19, 4.02], [3.94, 10.79, 9.71], [8.46, 2.3, 6.72], [4.0, 5.44, 3.97], [4.88, 8.17, 9.47], [0.74, 0.25, 3.08], [5.55, 2.68, 1.92], [1.62, 2.69, 3.26], [1.45, 0.42, 9.65], [7.13, 3.54, 10.85], [2.04, 10.6, 0.9], [5.03, 9.74, 2.82], [5.53, 1.64, 10.1]], "Ta": [[2.31, 8.84, 9.48], [10.39, 4.52, 3.53], [9.95, 4.69, 0.37], [3.85, 5.12, 8.47], [8.28, 8.27, 1.0], [1.82, 5.26, 1.85], [4.46, 7.99, 4.99], [0.59, 1.92, 7.39], [10.8, 9.21, 10.73], [2.11, 2.17, 0.79], [6.28, 10.06, 0.12], [5.58, 5.41, 1.81], [6.19, 3.41, 8.35], [8.66, 9.49, 8.87], [4.29, 3.83, 10.97], [1.97, 8.68, 6.46], [9.33, 8.8, 6.16], [6.46, 1.1, 3.7], [1.7, 8.25, 1.67], [4.32, 0.04, 5.48]], "W": [[10.66, 5.36, 8.73], [6.9, 6.8, 5.24], [3.43, 0.85, 3.07], [0.39, 6.45, 6.27], [1.6, 3.98, 5.21], [7.07, 0.02, 6.55], [10.36, 6.89, 2.08], [3.04, 2.38, 9.16], [3.52, 2.79, 6.71], [10.09, 4.2, 6.37], [3.4, 6.61, 10.97], [0.1, 8.56, 4.13]]}}, "density": {"method": "The volume that VASP's r²SCAN gave after the learned potential's quench.", "known_error": "Against 31 measured amorphous metals it was 3% high on average, and its root-mean-square error in a change was 9%.", "g_per_cm3": 12.2}}